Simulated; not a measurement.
{"formula": "Cu2InAlSe4", "space_group": "I-42m", "property": "point defect", "of": {"defect": "Mg on Al's site"}, "method": {"name": "r²SCAN supercell at one k-point, searched from several starting structures in PBEsol, corrected for its size, and set against HSE06's band edges", "program": "VASP 6.6.1, with our DFT code for the band edges and the permittivity, and pydefect 0.10.1 for the correction", "known_error": "Twenty-four acceptors' levels were 0.26 eV from measured ones on average, and mostly too deep; formation energies were 0.5 eV off for Schottky and Frenkel pairs, nearly all in halides, and a like calculation of neutral oxygen vacancies was 0.8 eV off."}, "notes": ["Charges from +1 to −1 were calculated, in a supercell of 48 atoms whose images lie 10.6 Å apart. There, at one mean-value k-point, away from Γ, VASP relaxed eight defect structures with PBEsol, and then, with r²SCAN, the best at each charge that the defect held. A relaxation stops, often at its first step in the second functional, once it is predicted to gain under 4 meV more in the first or 8 meV in the second, and that gain is counted. One that runs out of steps may have up to 50 meV left. The size correction (after Kumagai and Oba) uses a static permittivity of 9.9 to 10.8 by axis, from our DFT code's perturbation theory with r²SCAN. That functional gives this crystal a direct gap of only 0.43 eV, so the permittivity is a rough one, from a coarse k-mesh that avoids the points of high symmetry.", "Only the nearest neighbours are listed, so longer bonds may be left out.", "The remaining notes are on the crystal's structure and ground state.", "r²SCAN puts Cu's and Ag's filled d levels too high, so such a compound's gap is typically 0.6 to 1.1 eV too narrow, and can close."], "caution": "Some of these results are doubtful; see the notes after them.", "structure": {"cell": {"a": 5.694, "c": 11.354}, "sites": [["Cu", "4d", 0, 0.5, 0.25], ["In", "2a", 0, 0, 0], ["Al", "2b", 0, 0, 0.5], ["Se", "8i", 0.2341, 0.2341, 0.3673]], "relaxed_in": "r²SCAN", "starting_structure": "a calculated one from the Alexandria database"}, "values": {"host_band_gap_eV": 1.18, "stable_charges": [0, -1], "transition_levels": [{"charges": "0/-1", "above_valence_band_eV": 0.08, "below_conduction_band_eV": 1.1, "kind": "shallow acceptor"}], "formation_energy_with_fermi_level_at_valence_band_top_eV": {"0": 0.82, "-1": 0.9}, "formation_energy_with_fermi_level_in_mid_gap_eV": 0.31, "growth_for_these_energies": {"favours_the_defect": "most", "chemical_potentials_from_elements_at_0_K_eV": {"Mg": -2.83, "Al": -2.44}, "in_equilibrium_with": ["the phases into which the crystal would decompose, in its place", "solid CuAlSe₂ from the Materials Project", "solid CuInSe₂ from the Materials Project", "solid MgSe from the Materials Project", "solid Cu₂InSe₃ from OQMD"]}}, "ground_state": {"method": "r²SCAN", "program": "our DFT code", "energy_above_hull_meV_per_atom": 5, "magnetic_order": "none"}, "notes_on_the_results": {"notes": ["Aligned by the mean electrostatic potential, HSE06's valence-band top lies 0.65 eV below r²SCAN's, and its conduction-band bottom 0.10 eV above r²SCAN's, whose gap is 0.44 eV with the supercell's settings. Unless it is said below, a deep level stays put while those edges move, so its depth changes by that edge's shift.", "The level (0/−1) is shallow: no deeper state of its hole was found by a search that began in PBEsol, and a hydrogen-like model with a calculated band mass of 0.65 free-electron masses binds it by roughly 0.08 eV.", "At a charge of −1, it has 4 Se at 2.53 Å, where Al had 4 Se at 2.41 Å.", "These energies put the crystal 5 meV per atom above its competing phases of other formulas, which is within the functional's error, so it is taken as level with them, which narrows the chemical potentials' range or fixes them.", "With the Fermi level less than 0.28 eV below the conduction-band bottom its energy is below zero, so it would form until it had pushed the Fermi level back.", "Another form of this crystal is 1 meV per atom lower, so this one may be unstable to a distortion that this supercell can't hold."]}, "run_times": {"this_property": ["Our DFT code, r²SCAN single point (8 atoms, 75 k-points): 9 s on 4 vCPUs (Intel Xeon).", "Our DFT code, HSE06 single point with band energies (8 atoms, 75 k-points, bands at 1 k-point): 45 s on 16 vCPUs (Intel Xeon).", "Our DFT code, r²SCAN single point with band energies (8 atoms, 5×5×5 k-mesh, bands at 4 k-points): 9 s on 4 vCPUs (Intel Xeon).", "Our DFT code, r²SCAN DFPT permittivity and Born charges with their ground state (8 atoms, 75 k-points): 17 min on 4 vCPUs (Intel Xeon).", "Our DFT code, r²SCAN DFPT Γ-point phonons with their ground state (8 atoms, 75 k-points): 16 min on 16 vCPUs (Intel Xeon).", "pydefect, finite-size charge corrections, 7 runs: 2 to 4 s each on 4 vCPUs (Intel Xeon), summing to 19 s.", "Its runs, timed or not, include those on the perfect crystal, and any on an element, but not those behind its hull of competing phases."]}}